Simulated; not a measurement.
{"formula": "Sr6As2PSe", "space_group": "P2_1/c", "property": "Bader charges", "method": {"name": "r²SCAN+rVV10, with Bader's analysis of the density", "program": "our DFT code", "known_error": "In our tests on over 100 crystals, our DFT code's and VASP's mean charges of an element differed by 0.01 e in the median, and by about 0.3 e at most, in perchlorates, where our DFT code's match a calculation with all the electrons."}, "notes": ["A Bader charge is not an oxidation state: in a salt it's usually smaller, and in an alloy it also counts how the atoms share the space.", "Our own script averages the atoms' charges, and gives any maximum of the density on a bond between two like atoms of a non-metal or metalloid to those atoms.", "Electrons between the atoms, as in an electride, count as an atom's unless the density has a maximum there."], "caution": "The crystal's structure or ground state is in some doubt; see the notes after the results.", "values": {"mean_charges_e": {"Sr": 1.36, "As": -2.17, "P": -2.16, "Se": -1.66}, "mean_basin_volumes_Å3": {"Sr": 23.3, "As": 54.7, "P": 44.6, "Se": 43.6}}, "structure": {"cell": {"a": 7.456, "b": 8.26, "c": 13.197, "beta": 123.9}, "sites": [["Sr", "4e", 0.0901, 0.0669, 0.2452], ["Sr", "4e", 0.253, 0.6932, 0.0779], ["Sr", "4e", 0.3929, 0.1816, 0.0766], ["As", "4e", 0.2927, 0.0952, 0.7493], ["P", "2a", 0, 0, 0], ["Se", "2d", 0.5, 0, 0.5]], "relaxed_in": "r²SCAN+rVV10", "starting_structure": "a calculated one from the Alexandria database"}, "ground_state": {"method": "r²SCAN+rVV10", "program": "our DFT code", "energy_above_hull_meV_per_atom": 106, "magnetic_order": "ferromagnetic"}, "notes_on_the_results": {"notes": ["The remaining notes are on the crystal's structure and ground state.", "DFT often gives a metal weak moments that the real one lacks, so this one's may not be real."]}, "run_times": {"this_property": ["Our DFT code, r²SCAN+rVV10 single point with Bader charges (20 atoms, 140 k-points, spin-polarised): 88 s on 16 vCPUs (AMD EPYC)."]}}